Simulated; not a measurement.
{"formula": "Au4SnP10", "space_group": "R3m", "property": "Seebeck coefficient against doping and temperature", "of": {"carriers": "holes"}, "method": {"name": "Boltzmann equation at a constant relaxation time, on r²SCAN's bands with spin–orbit coupling", "program": "The DFT code and BoltzTraP2 26.3.1", "known_error": "In our tests on six undoped semimetals at 300 K, it had the wrong sign in four, and missed the measured coefficients by 9 to 177 μV/K. In later tests with the DFT code on ScAs and WSi₂, whose bands overlap by over 1 eV, it had the right signs, and missed their small coefficients by up to 7 μV/K. Our only test on a doped crystal whose bands overlap by over 0.1 eV in r²SCAN was Cu₃SbSe₄, which is really a semiconductor, and there it missed measured coefficients by up to 340 μV/K."}, "notes": ["BoltzTraP2 interpolated the bands from 617 k-points that symmetry leaves distinct, and misses further points near the edges by about 1 meV.", "Each mass is that of one parabolic band with as many holes and the same conductivity or Seebeck coefficient. Those are of the holes alone, and count the undoped crystal's own among them.", "The values without an axis are for grains of all orientations side by side.", "While one sign of carrier conducts, the coefficient depends on how the relaxation time changes with energy, and not on its length. The second set of values has scattering in proportion to the density of states, which in doped crystals missed measurements by more, nearly always falling short, and sometimes had the wrong sign. Among undoped semimetals it had the measured sign in CoSi, NbP, NbAs, TaAs and ScAs, but on r²SCAN's bands not in Fe₂VAl.", "Doping only moves the Fermi level in the static crystal's bands, which is crude at 10²¹ per cm³. Phonon drag and polarons are left out, and whether the crystal can be so doped or so heated isn't calculated."], "caution": "Some of these results are doubtful; see the notes after them.", "values": {"net_doping_per_cm3": [1e+18, 1e+19, 1e+20, 1e+21], "seebeck_coefficient_microvolt_per_K": {"300 K": [0, 1, 4, 35], "600 K": [-6, -4, 5, 51], "900 K": [-18, -16, 1, 62]}, "seebeck_coefficient_with_scattering_by_density_of_states_microvolt_per_K": {"300 K": [-12, -12, -13, -11], "600 K": [-17, -18, -23, -22], "900 K": [-21, -22, -28, -36]}, "seebeck_coefficient_by_axis_microvolt_per_K": {"a": {"300 K": [7, 8, 9, 36], "600 K": [6, 8, 17, 52], "900 K": [-4, -2, 16, 62]}, "c": {"300 K": [-15, -15, -13, 31], "600 K": [-32, -32, -25, 48], "900 K": [-50, -49, -38, 62]}}, "conductivity_over_relaxation_time_1e18_per_ohm_m_s": {"300 K": [18, 18, 18, 35], "600 K": [19, 19, 19, 34], "900 K": [20, 20, 20, 34]}, "conductivity_over_relaxation_time_by_axis_1e18_per_ohm_m_s": {"a": {"300 K": [19, 19, 20, 43], "600 K": [19, 19, 21, 43], "900 K": [21, 21, 22, 41]}, "c": {"300 K": [16, 16, 14, 18], "600 K": [17, 17, 15, 18], "900 K": [19, 18, 17, 19]}}, "undoped_seebeck_coefficient_microvolt_per_K": {"300 K": 0, "600 K": -6, "900 K": -18}, "undoped_seebeck_coefficient_with_scattering_by_density_of_states_microvolt_per_K": {"300 K": -12, "600 K": -17, "900 K": -21}, "undoped_seebeck_coefficient_by_axis_microvolt_per_K": {"a": {"300 K": 7, "600 K": 6, "900 K": -4}, "c": {"300 K": -15, "600 K": -32, "900 K": -50}}, "undoped_conductivity_over_relaxation_time_1e18_per_ohm_m_s": {"300 K": 18, "600 K": 19, "900 K": 20}, "undoped_conductivity_over_relaxation_time_by_axis_1e18_per_ohm_m_s": {"a": {"300 K": 19, "600 K": 19, "900 K": 21}, "c": {"300 K": 16, "600 K": 17, "900 K": 19}}, "undoped_carriers_of_each_sign_per_cm3": {"300 K": 1e+20, "600 K": 1.1e+20, "900 K": 1.3e+20}, "fermi_level_below_the_valence_band_top_eV": {"300 K": [0.22, 0.23, 0.29, 0.61], "600 K": [0.22, 0.22, 0.28, 0.59], "900 K": [0.21, 0.22, 0.27, 0.57]}, "conductivity_mass_in_electron_masses": {"300 K": [0.39, 0.4, 0.45, 0.81], "600 K": [0.43, 0.43, 0.48, 0.83], "900 K": [0.48, 0.49, 0.53, 0.88]}, "seebeck_mass_in_electron_masses": {"300 K": [0.33, 0.33, 0.35, 1.2], "600 K": [0.35, 0.35, 0.37, 0.93], "900 K": [0.39, 0.4, 0.43, 0.84]}, "highest_power_factor_over_relaxation_time_1e10_W_per_m_K2_s": {"300 K": 4.3, "600 K": 9.0, "900 K": 13}, "doping_at_that_power_factor_per_cm3": {"300 K": 1e+21, "600 K": 1e+21, "900 K": 1e+21}, "seebeck_coefficient_at_that_power_factor_microvolt_per_K": {"300 K": 35, "600 K": 51, "900 K": 62}, "overlap_of_these_bands_eV": 0.53}, "structure": {"cell": {"a": 7.433, "c": 18.408}, "sites": [["Au", "3a", 0, 0, 0], ["Au", "9b", 0.143, 0.857, 0.4637], ["Sn", "3a", 0, 0, 0.58], ["P", "3a", 0, 0, 0.1301], ["P", "9b", 0.1575, 0.8425, 0.3315], ["P", "9b", 0.1734, 0.8266, 0.8351], ["P", "9b", 0.1739, 0.8261, 0.9541]], "relaxed_in": "r²SCAN", "starting_structure": "a calculated one, made by putting other elements into a structure from the Materials Project or the Crystallography Open Database and relaxing it with the learned potential PET-OMat"}, "ground_state": {"method": "r²SCAN", "program": "dft", "energy_above_hull_meV_per_atom": 1, "magnetic_order": "none"}, "notes_on_the_results": {"notes": ["The undoped crystal's own electrons and holes change the coefficient by 10 μV/K or more up to 10²⁰ per cm³ at 300 K, up to 10²⁰ at 600 K and up to 10²¹ at 900 K, and the second set's often at heavier doping and lower temperature too. Those values, of which some even have their sign reversed, hang on the overlap, and on giving electrons and holes the same relaxation time. r²SCAN can close a real gap. HSE06 gives these bands no gap.", "The bands have an overlap of 0.53 eV, against an overlap of 0.62 eV without spin–orbit coupling. A narrow gap or an overlap can change much with the method, and these results with it.", "Within 0.3 eV of their top, the valence bands have maxima at Γ (one valley).", "If the real crystal has a gap, even HSE06 may leave it too narrow or closed, since the structure was relaxed without one, which can move the bonds that set it.", "The undoped values hang on the overlap, and the coefficient above all on the assumption that electrons and holes have the same relaxation time.", "The highest power factor is sought among the dopings of 10¹⁷ to 10²¹ per cm³ that give the coefficient the carriers' own sign, and leave the Fermi level within 0.5 eV of the overlap. At 300, 600 and 900 K it is still rising at one of those limits. At 300, 600 and 900 K its coefficient is under 100 μV/K in size, so the carriers' own conduction of heat would leave a poor thermoelectric."]}, "run_times": {"this_property": ["r²SCAN+SOC single point with band energies, 4 runs (15 atoms, 6×6×6 k-mesh): from 27 s (bands at 19 k-points) to 4.1 min (bands at 254 k-points) on 16 vCPUs, summing to 9.9 min.", "BoltzTraP2, band interpolation and Boltzmann transport (15 atoms, 22 bands, 617 irreducible k-points): 20 s on 4 vCPUs (AMD EPYC).", "BoltzTraP2, band interpolation and search for valleys (15 atoms, 22 bands, 617 irreducible k-points): 13 s on 4 vCPUs (AMD EPYC).", "Together these used 2.7 vCPU-hours."]}}